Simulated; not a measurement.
{"formula": "MnGaGe", "space_group": "P4/nmm", "property": "lattice thermal conductivity", "of": {"temperature_K": 600}, "method": {"name": "the phonons' Boltzmann equation with three-phonon, four-phonon and isotope scattering but none by electrons or spins, and wave-like tunnelling between branches, on forces from r²SCAN", "program": "The DFT code, phono3py 4.13 and FourPhonon 1.3, with our own scripts for the force constants", "known_error": "In our tests near 300 K, some in PBEsol, crystals that were too anharmonic for this method or had imaginary modes came out at 0.3 to 4 times the measured value."}, "notes": ["The crystal is taken as perfectly ordered, and any mixing of its elements on one kind of site, as in a solid solution, would usually lower the conductivity, and greatly if their masses differ widely.", "The forces are those of the antiferromagnetic state that was calculated, at 0 K. Heat that the spins carry is left out, and so is their scattering of phonons. That scattering would lower the lattice's part, above all where the spins are disordered. In r²SCAN the crystal has no gap, or one of under 0.1 eV. Heat that electrons carry, which is most of a good metal's, is left out, and so is their scattering of phonons. In our test, InAs, InSb and black phosphorus, whose calculated gaps are under 0.1 eV, came within 13% of their measured conductivities. Cu, TiC and θ-TaN came within 15% of the lattice's part in published calculations that have that scattering, but W was 4 times as high. Al was about 2 to 3.5 times as high as published even without it. TiN, HfN, TaC and NbC, which were checked for their high values, were 4 to 9 times as high as published lattice parts.", "The supercells' electrons are smeared by 0.2 eV, which weakens any anomaly that comes from the Fermi surface.", "Wavevectors q are in the reciprocal axes of the conventional cell.", "The remaining notes are on the crystal's structure and ground state.", "r²SCAN can give a metal moments that are too large, or that the real one lacks, and can choose the wrong order.", "r²SCAN's large moments on Mn made several metals' volumes over 5% too large in our tests."], "caution": "Some of these results are doubtful; see the notes after them.", "structure": {"origin_choice": 2, "cell": {"a": 4.055, "c": 5.904}, "sites": [["Mn", "2a", 0.75, 0.25, 0], ["Ga", "2c", 0.25, 0.25, 0.2995], ["Ge", "2c", 0.25, 0.25, 0.7227]], "relaxed_in": "r²SCAN", "starting_structure": "a calculated one from the Materials Project"}, "values": {"conductivity_W_per_m_K": null}, "ground_state": {"method": "r²SCAN", "program": "dft", "energy_above_hull_meV_per_atom": 41, "magnetic_order": "antiferromagnetic"}, "notes_on_the_results": {"notes": ["The conductivity isn't settled, since in displacements as large as thermal motion's at 600 K the cubic forces are 30.2% of the harmonic ones, and we trust force constants of the lattice at rest only up to 30%. Its phonons' widths are on average 5.5% of their frequencies. The fitted force constants give no imaginary phonon.", "The solution itself came to 2.48 W/(m K), as a mean over directions. That and the figures below may be far off, and count as no values. In our tests, crystals that were too anharmonic mostly came out at 0.4 to 0.9 times their measured conductivities, but CuI at 4 times. The force constants were fitted to the forces in 108 randomly displaced supercells, without the long-range forces of Born charges, which need a gap.", "By direction, the solution came to 2.34 W/(m K) in the plane of a and b, and 2.77 along c.", "The heat capacity is 2.53 MJ/(m³ K). In displacements as large as classical thermal motion's, the cubic forces are 30% of the harmonic ones. The strongest bonds set that figure, which says little of a loosely held atom. Over all the modes, most of which carry little heat, the phonons' widths are on average 5.5% of their frequencies. Four-phonon collisions make 18% of the scattering of those that carry the heat.", "Half of the heat is carried by phonons below 61 cm⁻¹, and nine tenths below 168, in a spectrum that reaches 280. Half is carried by free paths of over 11 nm, in modes that hold 1.5% of the heat capacity. Half is carried by phonons that are faster than 2.4 km/s, and half by those that live longer than 4.5 ps. These medians follow whichever modes still carry the heat, so more scattering can raise them.", "By frequency, in steps of 20 cm⁻¹ from zero, the shares of the heat are 6, 24, 19, 19, 10, 6, 4, 1, 4 and 3%, with 4% above 200. By branch, counted from the lowest at each wavevector, the first 6 carry 21, 27, 27, 3, 1 and 2%, and the other 12 together 19%.", "These are the 8 modes with the largest shares of the heat on this mesh of 2,025 wavevectors, each with its number of equivalent wavevectors, its frequency, speed and lifetime, and their joint share: branch 3 at q = (1/15, 0, 1/9), ×8, 39 cm⁻¹, 4.7 km/s, 14 ps, 4.0%; branch 3 at q = (0, 0, 1/9), ×2, 32 cm⁻¹, 5.1 km/s, 28 ps, 2.8%; branch 2 at q = (1/15, 0, 0), ×4, 15 cm⁻¹, 2.8 km/s, 51 ps, 2.6%; branch 3 at q = (1/15, 1/15, 1/9), ×8, 46 cm⁻¹, 4.5 km/s, 10 ps, 2.2%; branch 3 at q = (1/15, 0, 0), ×4, 22 cm⁻¹, 4.0 km/s, 19 ps, 1.9%; branch 3 at q = (2/15, 1/15, 1/9), ×16, 60 cm⁻¹, 4.1 km/s, 5.7 ps, 1.7%; branch 2 at q = (1/15, 0, 1/9), ×8, 22 cm⁻¹, 2.6 km/s, 19 ps, 1.7%; branch 3 at q = (1/15, 0, 2/9), ×8, 67 cm⁻¹, 4.6 km/s, 7.1 ps, 1.4%. The modes nearest Γ also stand for the longer waves that the mesh misses, so their shares, and those of the lowest frequencies, depend on the mesh. The four-phonon rates are sampled at random, so the lifetime and share of a mode that is scattered mostly that way can be far off.", "It would be 24% higher without four-phonon scattering, the same with one isotope of each element, and 1% lower by relaxation times, which treat every collision as resisting the flow. Tunnelling between modes gives 10% of it, or 0.24 W/(m K), which is left out of the shares of the heat above. Tunnelling isn't calculated again for any figure in grains, with one isotope or without four-phonon scattering. Our own correction for the longest sound waves, which phono3py's mesh samples poorly, gives 9% of the conductivity. In grains of 100 nm, whose walls scatter every phonon, it is 2.07 W/(m K), or 83% as much.", "At 600 K its phonons are strongly damped. Heat then also shifts their frequencies, which is left out, and can change the value by a third or more.", "A separate calculation of its harmonic spectrum, by frozen waves, found no imaginary mode at its own wavevectors."]}, "run_times": {"this_property": ["Drawing of randomly displaced supercells: 1 s on 4 vCPUs (AMD EPYC).", "r²SCAN single point, 112 runs (spin-polarised): from 17 s (18 atoms, 60 k-points) to 83 s (30 atoms, 108 k-points) on 16 vCPUs (AMD EPYC), summing to 65 min.", "phono3py and FourPhonon, phonon Boltzmann transport with three-phonon scattering and randomly sampled four-phonon processes, after a fit of force constants to given forces (6 atoms, 2,025 three-phonon q-points): 3.7 min on 16 vCPUs (AMD EPYC).", "Together these used 18 vCPU-hours."]}}